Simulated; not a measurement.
{"molecule": "GeH3(NHMe)", "what": "The cross section and rate for the ionisation of (methylamino)germane by electrons, with its polarisability, in the gas", "formula": "CH7GeN", "ligands": {"NHMe": "methylamido"}, "about": "Each species is calculated as one molecule in vacuum, in its lowest form found. Molecules are chosen to fill series, and some have never been made.", "series": ["The ions of MH3(NHMe), in the gas", "The ions of Ge(NHMe)X3, in the gas", "The ions of GeH3X, in the gas", "The ions of GeH₄₋ₙ(NHMe)ₙ, in the gas"], "method": {"structure": "The lowest form found of the neutral, a singlet, from starts that the learned potential OrbMol-v2 proposed. It was relaxed in ωB97X-D3(BJ), in PySCF.", "cross_section": "The binary-encounter-Bethe (BEB) model of Kim and Rudd (Phys. Rev. A 50, 3954), a formula with no fitted constant, on the binding and kinetic energies of Hartree–Fock orbitals from PySCF 2.15.1. Those are in def2-TZVP. The level with the largest share (98%) of the orbital that ωB97X-D3(BJ)'s ion lacks is moved to ωB97M-V's vertical ionisation energy, as is any that lies above that, and the others keep Hartree–Fock's energies, which are often too deep. The rates depend strongly on those levels, so they're rougher than the peak. It's the total over all the ions that a collision gives, but leaves out excitation followed by autoionisation. Orbitals of like energies are listed together. Atoms beyond Ne have that basis uncontracted, and SBKJC core potentials, after Huo and Kim (Chem. Phys. Lett. 319, 576). Ionisation from those cores is left out.", "on_G₀W₀'s_levels": "The same sum, on ωB97X-D3(BJ)'s orbitals in that basis, with their binding energies from PySCF's G₀W₀ (density-fitted, by analytic continuation), and with no level moved. Each estimates a band of the photoelectron spectrum, without spin–orbit coupling, though beyond about 20 eV a real band often breaks up into satellites. Levels that DFT puts deeper than 40 eV only keep DFT's energies, and are marked so. A level's make-up is Löwdin's, in the free atoms' orbitals.", "dipole_and_polarisability": "ωB97M-V without its VV10 term, in PySCF, with all electrons in x2c-TZVPPall and diffuse functions. The polarisability is the electronic part alone, from the dipole in small static fields."}, "checks_against_measurements": ["On 13 measured peak cross sections of main-group molecules (etchants, CO2 and halides of Si, Ga, Ge and Sn), BEB on Hartree–Fock's levels is off by a mean of 1.54 Å² (20.6%), and it misses the limits that were set beforehand (20% in values, 50% in their differences, and 85% of those with the right sign). Its mean signed error is -9.8%, and its largest is 3.71 Å². Its differences between related molecules are 38% off, and 10 of the 11 that are clearly not zero have the right sign. On those 13, BEB on G₀W₀'s levels is off by 22.7%, and misses the limits too. On 7 more (alcohols, oxides of nitrogen and C2H2), which are too few to judge, the two are off by 12.5% and 20.6%, or 16.1% and 19.5% with a rough value for SiMe4.", "The rates, and the cross sections away from the peak, aren't checked.", "On 240 measured photoelectron bands up to 20 eV, of 50 small closed-shell molecules with no metal (matched in order), G₀W₀ is off by a mean of 0.24 eV (1.6%) and at most 1.0 eV, which passes the limit of 3% that was set beforehand. On 58 measured first bands of closed shells, many with heavy atoms, G₀W₀ is off by a mean of 0.15 eV (1.3%) and at most 0.5 eV, which passes the limit of 3% that was set beforehand. Radicals' aren't checked.", "On 16 measured polarisabilities (of hydrides, halides, three metallocenes and OsO4), ωB97M-V is off by a mean of 0.31 Å³ (3.6%), which passes the limit of 6% that was set beforehand, as do its trends. It had no case like this one, so this counts as unchecked."], "vertical_ionisation_energy_eV": {"ωB97M-V": 8.93, "PBE0-D3(BJ)": 8.77, "r²SCAN-D4": 8.67, "B2GP-PLYP-D3(BJ)": 8.92, "CCSD(T)": 8.99}, "Hartree–Fock_orbitals_[binding_eV,kinetic_eV,electrons]": [[10.1, 39.1, 2, "moved to the ionisation energy"], [12.6, 21.0, 2], [12.7, 15.3, 2], [13.3, 27.9, 2], [15.1, 32.3, 2], [16.0, 26.1, 2], [17.2, 30.3, 2], [20.0, 15.9, 2], [24.3, 36.6, 2], [31.5, 46.2, 2], [306.0, 436.0, 2], [422.7, 601.9, 2]], "BEB_cross_section_Å²": {"10 eV": 0.164, "12 eV": 0.476, "15 eV": 1.46, "20 eV": 3.66, "30 eV": 6.87, "50 eV": 9.32, "70 eV": 9.72, "100 eV": 9.32, "200 eV": 7.22, "500 eV": 4.15, "1000 eV": 2.49}, "its_peak": {"eV": 70, "Å²": 9.72}, "BEB_rate_coefficient_for_Maxwellian_electrons_m³_per_s": {"kT = 2 eV": {"value": 2.8e-16, "with_the_methods'_highest_and_lowest_ionisation_energies": [2.8e-16, 3.2e-16]}, "kT = 3 eV": {"value": 2.1e-15, "with_the_methods'_highest_and_lowest_ionisation_energies": [2.1e-15, 2.3e-15]}, "kT = 5 eV": {"value": 1.3e-14, "with_the_methods'_highest_and_lowest_ionisation_energies": [1.3e-14, 1.4e-14]}, "kT = 10 eV": {"value": 6.9e-14, "with_the_methods'_highest_and_lowest_ionisation_energies": [6.9e-14, 7.1e-14]}}, "on_G₀W₀'s_levels": {"G₀W₀_levels_[binding_eV,kinetic_eV,electrons,make-up]": [[9.2, 40.6, 2, "74% N 2p"], [12.1, 23.7, 2, "44% H 1s, 27% Ge 4p"], [12.4, 15.6, 2, "57% H 1s, 37% Ge 4p"], [12.6, 25.9, 2, "40% H 1s, 22% Ge 4p"], [14.3, 32.8, 2, "37% C 2p, 28% N 2p"], [15.0, 26.4, 2, "50% C 2p, 30% H 1s"], [16.1, 31.3, 2, "34% N 2p, 29% C 2p"], [18.6, 16.4, 2, "39% Ge 4s, 34% H 1s"], [21.8, 37.0, 2, "34% H 1s, 31% C 2s"], [27.2, 46.6, 2, "49% N 2s"], [280.0, 435.5, 2, "99% C 1s", "DFT's"], [391.6, 601.4, 2, "100% N 1s", "DFT's"]], "BEB_cross_section_Å²": {"10 eV": 0.11, "12 eV": 0.396, "15 eV": 1.59, "20 eV": 4.05, "30 eV": 7.49, "50 eV": 10.0, "70 eV": 10.4, "100 eV": 9.92, "200 eV": 7.65, "500 eV": 4.38, "1000 eV": 2.63}, "its_peak": {"eV": 68, "Å²": 10.4}, "BEB_rate_coefficient_for_Maxwellian_electrons_m³_per_s": {"kT = 2 eV": 2.8e-16, "kT = 3 eV": 2.2e-15, "kT = 5 eV": 1.5e-14, "kT = 10 eV": 7.5e-14}, "agreement": "Its first level, at 9.20 eV, is 3% above ωB97M-V's vertical ionisation energy. Its peak is 7% above that on Hartree–Fock's levels, and its rate at kT = 3 eV is 4% above theirs."}, "in_ωB97M-V": {"dipole_moment_D": 0.86, "mean_polarisability_Å³": 8.18}, "atoms_in_ωB97X-D3(BJ)_Å": "Ge 0.000 0.000 0.000; H -0.027 -0.102 -1.531; H -0.895 1.187 0.424; H 1.424 0.221 0.523; C -1.970 -1.987 0.355; N -0.595 -1.607 0.663; H -2.731 -1.343 0.819; H -2.121 -1.949 -0.728; H -2.158 -3.017 0.671; H -0.384 -1.737 1.642", "run_times": ["ωB97X-D3(BJ) relaxations of a neutral species, with its vibrations, and its single points in four functionals and with spin–orbit coupling, and its ions at that structure, its Hartree–Fock orbitals and its dipole in small fields, in PySCF (10 atoms): 346 s on 4 vCPUs (AMD EPYC).", "ωB97X-D3(BJ) single points of a neutral and its cation, with the neutral's Hartree–Fock orbitals and G0W0 levels, in PySCF (10 atoms): 42 s on 4 vCPUs (Intel Xeon)."]}